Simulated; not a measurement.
{"formula": "ScMg4Hf", "space_group": "P4/mmm", "property": "magnetic ground state among collinear orders", "method": {"name": "r²SCAN", "program": "dft", "known_error": "On metals with no moment on V to Ni or in an f shell in our tests, it told rightly whether a magnet has a net moment or is an antiferromagnet in 4 of 7, gave moments to 7 of 18 that have no magnetic order, and made weak magnets' moments several times too large. Its competing phases and elements may have used any of our builds. Put on one zero, their energies agreed within 0.13 meV per atom in nine of ten, but about one magnetic run in fifty ended in another state."}, "notes": ["The moments are spins alone, and a site's is that within a sphere whose radius is about 0.4 of its atom's shortest bond.", "The values with spin–orbit coupling rest on a further run, with no atom moved and the spins started along c. All the others leave it out."], "caution": "Some of these results are doubtful; see the notes after them.", "structure": {"cell": {"a": 3.168, "c": 13.345}, "sites": [["Sc", "1a", 0, 0, 0], ["Mg", "2g", 0, 0, 0.3359], ["Mg", "2h", 0.5, 0.5, 0.1702], ["Hf", "1d", 0.5, 0.5, 0.5]], "relaxed_in": "r²SCAN", "starting_structure": "a calculated one from the Alexandria database"}, "values": {"magnetic_order": "antiferromagnetic", "kind_of_order_is_decided_in_this_method": false, "net_moment_μB_per_formula_unit": 0.0, "site_moments_μB": {"Hf": [0.35, -0.35]}, "with_spin_orbit": {"sizes_of_spin_moments_μB": {"Hf": 0.33}}, "without_it_on_the_same_k_points": {"sizes_of_spin_moments_μB": {"Hf": 0.33}}, "list_of_orders": [{"order": "parallel spins", "energy_meV_per_magnetic_atom": 0}, {"order": "the ground state's order (spins opposed in 1/4 of the Hf–Hf pairs at 3.18 Å and none at 13.25 Å)", "energy_meV_per_magnetic_atom": 2.0}, {"order": "spins opposed in none of the Hf–Hf pairs at 3.18 Å and all at 13.25 Å", "energy_meV_per_magnetic_atom": 2.2}, {"order": "spins opposed in half of the Hf–Hf pairs at 3.18 Å and none at 13.25 Å (0.2 μB on Hf)", "energy_meV_per_magnetic_atom": 10.3}]}, "ground_state": {"method": "r²SCAN", "program": "dft", "energy_above_hull_meV_per_atom": 50}, "notes_on_the_results": {"notes": ["By their coarse meshes of k-points, the list's energies can be several meV off.", "The magnetic order is undecided, since the lowest states are too close to rank with confidence. One of them has a net moment of 0.5 μB per formula unit, and the values are for another. Spins are opposed in 1/4 of the Hf–Hf pairs at 3.17 Å and in half at 4.48 Å. The spins form (100) layers 3.2 Å apart, two up and two down. DFT often gives a metal weak moments that the real one lacks, so this one's may not be real.", "This is the lowest state found from nine collinear starts. The list's distances and energies, per Hf, are from rougher runs with fewer k-points, on the structure relaxed from parallel spins. With the two compared states relaxed and with the full k-points, this state lies 0.7 meV per Hf below parallel spins. The list leaves out the state without moments, which lies at +21.", "In its magnetic order, a distortion shifts atoms by up to 0.02 Å, which is averaged out in the structure that is given."]}}